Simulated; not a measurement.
{"formula": "Y2TiRuSi2", "space_group": "P-4m2", "property": "relaxed structure and formation energy", "method": {"name": "r²SCAN", "program": "dft", "known_error": "On alloys and other crystals with few anions or none in our tests, it missed measured formation enthalpies by 0.05 eV per atom and volumes by 1.5% on average. Its competing phases and elements may have used any of our builds. Put on one zero, their energies agreed within 0.13 meV per atom in nine of ten, but about one magnetic run in fifty ended in another state."}, "notes": ["A learned potential took the relaxation's first steps, and DFT finished it. No distortion of lower symmetry was looked for, except any that an order of spins or orbitals brings, so the crystal may be unstable against one.", "The hull is built from a list of measured and predicted phases of these elements, in the same method. Most of those were relaxed by a learned potential and then loosely by DFT, which in a few left the potential's cell as it was.", "In our tests the cohesive energies of 22 transition metals missed by 0.4 eV per atom on average, and a compound carries its elements' errors in proportion.", "The states at the Fermi level are averaged over about 0.1 eV.", "Our list of phases has no other structure of this formula, so none was compared."], "caution": "Some of these results are doubtful; see the notes after them.", "structure": {"cell": {"a": 3.944, "c": 7.465}, "sites": [["Y", "2g", 0, 0.5, 0.3462], ["Ti", "1a", 0, 0, 0], ["Ru", "1b", 0.5, 0.5, 0], ["Si", "2g", 0, 0.5, 0.7782]], "relaxed_in": "r²SCAN", "before_relaxation": {"source": "a calculated one from the Open Quantum Materials Database", "space_group": "P-4m2", "cell": {"a": 3.949, "c": 7.448}, "sites": [["Y", "2g", 0, 0.5, 0.3477], ["Ti", "1a", 0, 0, 0], ["Ru", "1b", 0.5, 0.5, 0], ["Si", "2g", 0, 0.5, 0.7741]]}}, "values": {"formation_energy_eV_per_atom": -0.815, "energy_above_hull_meV_per_atom": 64, "cohesive_energy_eV_per_atom": 5.57, "band_gap_eV": 0.0, "states_at_fermi_level_per_eV_per_atom": 0.51, "unenhanced_sommerfeld_coefficient_mJ_per_K2_per_mol_of_atoms": 1.2, "density_g_per_cm3": 5.48, "volume_Å3_per_atom": 19.35, "magnetic_order": "ferrimagnetic", "kind_of_order_is_decided_in_this_method": false, "net_moment_μB_per_formula_unit": 0.77, "dimensions_of_bonding": 3, "is_polar": false, "nearest_neighbours_Å": {"Ru–Si": 2.57, "Ti–Si": 2.57, "Y–Si": 2.94}, "neighbours": {"Y": "5 Si (4 at 2.94 and 1 at 3.23 Å), 2 Ti at 3.25 Å, 2 Ru at 3.25 Å and 4 Y at 3.61 Å", "Ti": "4 Si at 2.57 Å, 4 Ru at 2.79 Å and 4 Y at 3.25 Å", "Ru": "4 Si at 2.57 Å, 4 Ti at 2.79 Å and 4 Y at 3.25 Å", "Si": "2 Ti at 2.57 Å, 2 Ru at 2.57 Å and 5 Y (4 at 2.94 and 1 at 3.23 Å)"}, "shortest_distances_of_other_pairs_Å": {"Ti–Ti": 3.94, "Ru–Ru": 3.94, "Si–Si": 3.94}, "lowest_mixture_of_other_formulas": [{"formula": "YSi", "space_group": "Cmcm", "share_of_atoms": 0.667, "formation_energy_eV_per_atom": -0.9, "structure_is_from": "the Materials Project"}, {"formula": "TiRu", "space_group": "Pm-3m", "share_of_atoms": 0.333, "formation_energy_eV_per_atom": -0.839, "structure_is_from": "the Materials Project"}], "energy_above_that_mixture_meV_per_atom": 64}, "notes_on_the_results": {"notes": ["The formation energy is relative to hcp Y (ferromagnetic in r²SCAN, unlike the real metal; the moments lower that metal by about 40 meV per Y atom), ω-Ti (lower in r²SCAN than its usual form), hcp Ru and diamond Si.", "The magnetic order is undecided, since the lowest states are too close to rank with confidence. DFT often gives a metal weak moments that the real one lacks, so this one's may not be real."]}, "run_times": {"relaxation_and_ground_state": ["The learned potential PET-MAD, first guess at the structure, which DFT may not use (6 atoms): 15 s on 4 vCPUs (AMD EPYC).", "r²SCAN single point, 10 runs: from 6 s (6 atoms, 294 k-points, light settings) to 38 s (12 atoms, 196 k-points, spin-polarised, light settings) on 4 vCPUs (AMD EPYC), summing to 3.1 min.", "r²SCAN single point, 3 runs (12 atoms, spin-polarised, light settings): from 9 s (196 k-points) to 17 s (147 k-points) on 16 vCPUs (AMD EPYC), summing to 42 s.", "r²SCAN relaxation (6 atoms, 384 k-points, spin-polarised, 6 steps): 13 s on 16 vCPUs (AMD EPYC).", "r²SCAN single point with band energies (6 atoms, 810 k-points, bands at 175 k-points, spin-polarised): 14 s on 16 vCPUs (AMD EPYC).", "Together these used 32 vCPU-minutes."]}}